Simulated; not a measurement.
{"material": "amorphous La₅₆Al₄₄ oxynitride with 30% N", "nominal_atomic_percent": {"Al": 19.09, "La": 24.3, "N": 16.98, "O": 39.62}, "how_its_cells_were_made": "The learned potential PET-MAD-S 1.6 cooled 6 melts of about 99 atoms (starting temperature 3500 to 4100 K) at 78 to 90 K/ps, with its pressure corrected to DFT's, to 45% of their starting temperature, and then to 300 K in a few ps. VASP, in r²SCAN+rVV10 without spin, then relaxed each glass's atoms and volume at 0 K. Springs kept the hot anions from pairing. So fast a quench leaves more disorder than a real glass has, and the composition may really crystallise or unmix.", "cell": "Number 5 of 6. One cell's values scatter about the glass's.", "atoms_in_the_cell": {"Al": 19, "La": 24, "N": 17, "O": 39}, "structure": {"method": "A learned potential's quench, last relaxed in r²SCAN+rVV10 by our DFT code.", "cubic_cell_side_angstrom": 11.416, "positions_angstrom": {"Al": [[8.66, 1.14, 7.85], [8.85, 4.44, 0.18], [2.25, 11.22, 4.22], [2.28, 8.76, 6.41], [10.6, 2.96, 7.01], [8.86, 10.15, 1.76], [10.55, 7.97, 6.52], [7.71, 2.82, 9.64], [4.95, 8.63, 9.05], [3.23, 10.85, 7.3], [6.26, 6.0, 4.95], [0.1, 6.26, 0.39], [0.01, 9.45, 0.13], [6.86, 4.46, 2.88], [5.81, 4.16, 11.26], [7.4, 7.18, 7.22], [1.95, 0.27, 10.07], [1.18, 4.38, 2.7], [6.9, 6.41, 10.17]], "La": [[4.92, 10.11, 0.5], [5.24, 0.71, 4.21], [0.42, 8.36, 3.34], [10.43, 1.33, 4.06], [2.6, 1.33, 1.54], [9.57, 5.48, 8.66], [1.93, 4.0, 9.76], [4.7, 1.56, 9.33], [4.82, 5.23, 8.08], [7.23, 7.32, 1.75], [4.17, 3.95, 3.64], [9.91, 5.08, 3.7], [1.83, 7.91, 9.48], [7.09, 1.74, 1.59], [0.03, 10.72, 7.43], [7.45, 3.32, 6.04], [8.34, 9.36, 10.02], [4.62, 8.47, 4.18], [1.46, 5.82, 6.2], [3.71, 6.41, 0.9], [8.34, 9.52, 4.86], [2.27, 2.13, 6.46], [6.4, 10.76, 7.3], [10.39, 1.1, 10.67]], "N": [[5.49, 5.89, 3.26], [6.19, 7.25, 8.71], [9.07, 7.93, 7.63], [3.45, 0.33, 11.06], [0.79, 8.15, 7.34], [7.55, 4.65, 10.12], [3.7, 9.09, 7.66], [6.94, 1.67, 8.29], [6.58, 2.73, 3.8], [2.07, 10.54, 5.88], [0.41, 6.05, 2.23], [9.93, 10.47, 0.34], [9.39, 2.78, 8.37], [5.99, 10.13, 9.49], [8.3, 4.95, 1.82], [6.63, 7.65, 5.61], [2.15, 0.54, 8.3]], "O": [[5.24, 4.76, 5.83], [7.71, 5.37, 7.3], [10.56, 9.46, 5.48], [1.91, 4.43, 4.39], [1.13, 9.12, 1.42], [7.71, 5.13, 4.47], [10.8, 6.66, 5.33], [4.51, 0.57, 6.8], [8.52, 0.41, 6.22], [4.25, 4.2, 10.36], [0.41, 4.1, 7.59], [2.65, 5.94, 8.27], [5.8, 6.04, 0.08], [3.52, 10.42, 3.32], [8.81, 2.63, 11.28], [1.15, 1.76, 10.83], [11.16, 7.8, 10.91], [9.19, 8.68, 2.8], [0.79, 10.32, 10.13], [2.47, 7.71, 4.98], [11.4, 1.49, 6.39], [5.07, 0.8, 1.89], [9.43, 11.29, 8.82], [6.29, 2.44, 10.81], [6.12, 10.22, 4.85], [4.89, 8.19, 1.87], [11.26, 3.19, 2.88], [8.16, 7.29, 10.98], [2.58, 3.82, 1.77], [3.01, 1.52, 4.25], [5.68, 3.79, 1.56], [7.3, 9.77, 1.0], [0.81, 0.14, 3.29], [3.45, 3.25, 7.99], [1.69, 5.96, 10.99], [10.42, 5.06, 10.98], [8.67, 0.06, 2.94], [3.96, 8.15, 10.49], [9.78, 3.39, 5.49]]}}, "density": {"method": "The volume that VASP's r²SCAN+rVV10 gave after the learned potential's quench.", "known_error": "It was 4% from the measured density (root mean square) in 45 oxide glasses and dense films.", "g_per_cm3": 5.26}, "thermal_conductivity": {"method": "Calculated by the harmonic theory of Allen and Feldman, in r²SCAN+rVV10 without spin, by our plane-wave PAW DFT code. That relaxed the cell's atoms again at its volume, to 0.003 eV/Å, and found its force constants by perturbation theory, at 500 eV and Γ. They were interpolated to 4×4×4 wavevectors, with the long-ranged forces of the Born charges. A mode's diffusivity sums its couplings to the others by the heat flux, and we gave that sum's delta function a Gaussian's standard deviation of 1.1 meV, which is four spacings of the lower half of the modes. The modes have Bose–Einstein statistics, and the structure is frozen at every temperature. Anharmonicity, the long free paths of sound waves, any electrons' heat and a film's interfaces are left out.", "known_error": "It usually reads low, and it failed its check on films. For about 55 bulk oxide glasses at room temperature, it gave a median 0.8 of the measured value, and 0.65 to 1.1 for eight in ten. About a quarter of those were measured as diffusivities, which we multiplied by our own heat capacities. For 19 oxide and nitride films the median was 0.8 too, but that range was 0.5 to 1.6, and it predicted the changes between one laboratory's films no better than assuming none. In–Zn and In–Ga–Zn oxides read 0.45 to 0.75, and no oxide of Hf or Zr could be checked. Other temperatures are nearly unchecked, and the cold values can be much lower still, as Si₃N₄'s was at 100 K.", "at_300_k_w_per_m_k": 0.706, "along_x_y_and_z_at_300_k_w_per_m_k": [0.697, 0.705, 0.717], "by_temperature_w_per_m_k": {"100 K": 0.357, "150 K": 0.491, "200 K": 0.588, "250 K": 0.657, "300 K": 0.706, "400 K": 0.766, "500 K": 0.8, "600 K": 0.82}}, "dielectric_response": {"method": "Perturbation theory in r²SCAN+rVV10 by our DFT code, on a shifted 2×2×2 mesh, with the ions' part from the harmonic modes at Γ. One soft mode can dominate that part in a cell.", "known_error": "These weren't themselves checked against measurements. In 356 oxide cells both constants were a median 2% above those of a method in VASP, whose static constant erred by about 25% against measured oxides. That one was 1.6 to 1.8 times too high for five of nine films with much La or Zr, and only 0.4 to 0.6 of the four highest measured constants, those of Nb₂O₅, SrTa₂O₆, LaLuO₃ and a bismuth borate.", "electronic_dielectric_constant": 4.41, "static_dielectric_constant": 22.7, "mean_born_charges_e": {"Al": 2.46, "La": 4.02, "N": -2.76, "O": -2.47}}, "run_times": ["r²SCAN+rVV10 relaxation, perturbation theory with a field and Allen–Feldman sums in our DFT code (99 atoms): 525 s on 16 vCPUs (AMD EPYC)."]}